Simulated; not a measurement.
{"material": "amorphous SiO₂/largely crystalline HfO₂ with an oxide layer of 50% Nb and 50% Sc", "family": "dipole layers between amorphous silica and largely crystalline hafnia", "design": {"dopant": "Sc", "codopant": "Nb", "share": 50}, "added_cations_1e14_per_cm2": {"Nb": 3.63, "Sc": 3.63}, "method": "Learned potentials made this structure. NEP89 quenched the two films, and PET-MAD relaxed them, and then, with every mass set to 25 u, melted the middle of the stack at 5000 K, held it at 3200 K for 4.5 ps, cooled it to 1400 K in 9 ps and then to 100 K, and relaxed it. r²SCAN at 500 eV (PAW, Γ point, dipole correction) then relaxed it for up to 12 steps, towards 0.12 eV/Å. Atoms tagged 0 stayed where the potentials put them, and those tagged 2 moved as one body. The undoped stacks' and crystalline oxides' values were calculated beforehand in the DFT code, with the same PAW files. A threshold shift is the vacuum step of a blank, which is the same stack with a layer of HfO₂, less this stack's.", "check_against_measurements": "This method missed its check: for six elements, differences between mean shifts were 0.32 V off, where 0.25 was allowed and predicting no change gives 0.44. That supports a large change's direction, and not its size. The other quantities are unchecked. No measured shift was compared for Nb. Measured with Sc alone, in other stacks: −0.05 V for a whole film of its oxide, with fixed charge taken out (Adachi et al., ECS Transactions 11(4), 157, 2007).", "limits": "There is no silicon channel, gate metal or fixed charge, and the layer was put at the interface by hand. The potentials have no explicit long-range electrostatics. PET-MAD's energies favour large dipoles more than r²SCAN's do, so it probably exaggerates differences between layers. The slab's free faces can set its gap. The melt's height is fixed by an assumed volume for each oxide, which the added thickness mostly repeats.", "note": "This is one small glass. Its step scatters from glass to glass by 0.6 to 1.2 V, depending on the layer, so only the mean of many is a prediction. A state's shares are as the DFT code divides it among the atoms, and another division would give other shares.", "zero_of_the_shifts": "The blank only adds HfO₂ to HfO₂, which should shift nothing, yet its vacuum step lies 0.26 ± 0.05 V from that of the stack with no layer, for an unknown cause. So the zero of these shifts is unsure by about that much, and those from the blank were mostly more negative than the measured ones. This layer's mean shift is negative from the blank and positive from the stack with no layer, so the calculation doesn't show which way it moves a threshold.", "threshold_shift_of_all_cells_V": {"mean": -0.1, "standard_error": 0.065, "cells": 128, "mean_from_the_stack_with_no_layer": 0.164}, "r2SCAN": {"vacuum_step_hafnia_less_silica_eV": 0.037, "slab_gap_eV": 2.371, "highest_filled_state_shares": {"O": 0.96, "Si": 0.0, "Hf": 0.04, "Sc": 0.0, "Nb": 0.0}, "lowest_empty_state_shares": {"O": 0.31, "Si": 0.02, "Hf": 0.0, "Sc": 0.0, "Nb": 0.67}, "threshold_shift_V": -1.727, "largest_force_left_eV_per_angstrom": 0.096, "dopants": {"Nb": {"effective_coordination_number": 4.64, "oxygen_bond_angstrom": 1.918, "share_of_its_oxygens_on_Si": 0.19, "share_of_its_oxygens_on_Hf": 0.71}, "Sc": {"effective_coordination_number": 4.99, "oxygen_bond_angstrom": 2.046, "share_of_its_oxygens_on_Si": 0.16, "share_of_its_oxygens_on_Hf": 0.74}}, "Si_O_Si_bridges": 45, "oxygens_on_one_Si": 6, "O_O_bonds": 0}, "structure_from_the_learned_potentials": {"cell_angstrom": [10.5, 10.5, 29.0], "elements": "O O O O O O O O O Si O O Si Si O Si Si Si O O O O O O O Si O O O O O Si O O O O O O O O O O Si Si Si O Si O O O Si O O O Si Si O O Si Si Si O Si O Si Si O O Si O Si Si O Hf O O O O O O O Hf Hf O O O Hf Hf O Hf O O O Hf Hf O Hf O O O Hf O O O O O O Hf O O O O Hf O O Hf O Hf Hf O O O O Hf O Hf O O O O O Hf O Hf Hf O Hf Hf O Hf O Hf O O Sc O O Nb Sc O Nb Sc O Nb O O O O O Nb O O O O O O Sc O", "tags": "100100010010101110101101110110001101111000110010000000101110111110110000222121121221112121122211111112121211212221111122122112111222221221222122111111111111111111111111", "positions_angstrom": [[2.117, 2.658, 10.091], [7.977, 2.748, 6.805], [0.426, 9.484, 7.387], [2.764, 9.364, 12.533], [2.584, 2.646, 5.677], [4.185, 0.449, 6.138], [9.515, 9.741, 5.2], [1.679, 5.736, 9.854], [2.039, 4.202, 7.703], [7.746, 1.691, 8.0], [0.333, 9.977, 11.982], [6.371, 1.012, 7.543], [2.782, 1.343, 9.336], [0.568, 9.525, 5.76], [4.504, 3.826, 13.155], [5.459, 5.559, 9.503], [1.552, 5.813, 11.444], [9.56, 9.828, 8.175], [6.051, 10.047, 10.261], [1.297, 8.131, 5.263], [8.554, 6.086, 10.123], [4.4, 1.398, 9.273], [8.597, 4.931, 5.563], [8.781, 8.232, 11.787], [7.211, 1.932, 9.545], [1.518, 2.758, 11.594], [0.085, 3.268, 6.175], [8.173, 5.912, 12.778], [5.946, 7.165, 9.577], [8.351, 9.051, 7.419], [9.152, 0.88, 8.005], [5.559, 10.349, 6.796], [9.116, 3.667, 13.998], [0.087, 6.324, 11.811], [2.138, 6.81, 7.439], [2.234, 0.097, 10.23], [9.589, 9.519, 9.744], [5.466, 1.998, 11.443], [1.83, 4.301, 12.129], [9.245, 4.48, 8.147], [2.243, 1.184, 7.829], [7.773, 6.522, 7.514], [9.0, 6.638, 11.591], [3.658, 8.124, 12.002], [9.147, 3.828, 6.639], [1.614, 5.299, 5.38], [5.55, 3.522, 12.002], [8.038, 7.598, 5.177], [1.598, 0.23, 5.427], [6.657, 4.666, 8.774], [1.607, 3.85, 6.185], [4.051, 5.562, 8.697], [10.165, 6.702, 6.543], [6.602, 9.758, 5.656], [5.823, 1.185, 10.084], [1.216, 6.734, 6.104], [2.087, 1.482, 12.434], [4.941, 8.014, 12.957], [5.335, 8.722, 9.543], [2.69, 1.112, 6.26], [7.803, 4.588, 13.627], [2.767, 6.692, 12.122], [9.37, 9.675, 11.342], [3.99, 8.416, 10.437], [1.857, 10.471, 11.81], [8.066, 5.465, 8.695], [5.326, 4.764, 10.923], [8.472, 0.449, 11.873], [8.619, 6.443, 6.141], [5.19, 9.317, 8.028], [2.451, 5.576, 8.451], [8.099, 9.102, 5.807], [5.587, 3.978, 22.005], [4.118, 7.479, 23.393], [2.822, 2.232, 23.768], [6.689, 5.769, 20.14], [5.264, 9.229, 23.818], [5.423, 7.275, 16.932], [4.533, 5.578, 18.764], [8.117, 3.98, 21.815], [7.622, 7.771, 18.273], [6.704, 5.729, 22.296], [1.453, 2.232, 22.293], [0.854, 2.203, 20.207], [8.938, 0.959, 18.602], [5.864, 0.228, 18.207], [1.454, 9.231, 22.29], [2.301, 2.912, 16.865], [0.015, 2.229, 23.819], [4.606, 10.421, 19.741], [0.363, 2.519, 16.466], [2.823, 9.234, 23.765], [2.821, 5.735, 23.766], [4.117, 0.479, 23.395], [4.584, 3.504, 19.393], [4.265, 1.81, 20.17], [0.764, 4.206, 19.516], [2.438, 7.395, 16.911], [8.308, 9.8, 16.695], [4.827, 2.825, 17.528], [2.117, 8.915, 18.309], [2.867, 7.481, 21.808], [1.288, 9.212, 20.139], [5.262, 5.728, 23.818], [10.27, 8.163, 15.616], [8.072, 5.732, 23.772], [9.498, 3.469, 18.743], [4.663, 0.7, 16.536], [0.337, 3.981, 22.006], [6.269, 9.14, 20.16], [0.338, 7.481, 22.005], [0.016, 9.23, 23.818], [9.368, 7.48, 23.398], [2.955, 1.416, 15.877], [6.681, 2.91, 19.967], [5.692, 7.288, 19.031], [5.896, 1.584, 15.336], [9.601, 0.824, 16.659], [4.116, 3.978, 23.396], [8.118, 0.48, 21.813], [9.343, 5.581, 19.935], [8.074, 2.232, 23.773], [8.119, 7.479, 21.814], [9.417, 4.003, 16.798], [1.304, 5.964, 20.224], [6.705, 2.231, 22.298], [3.942, 8.396, 19.228], [9.231, 9.278, 20.008], [3.167, 4.324, 15.848], [2.867, 0.481, 21.809], [5.589, 0.481, 22.006], [9.37, 0.479, 23.397], [0.339, 0.48, 22.002], [1.452, 5.732, 22.292], [10.069, 7.426, 19.979], [5.264, 2.229, 23.823], [6.705, 9.23, 22.295], [10.488, 0.404, 19.735], [5.591, 7.479, 22.005], [9.367, 3.98, 23.4], [8.073, 9.233, 23.771], [8.381, 7.82, 16.377], [2.865, 3.981, 21.811], [0.014, 5.731, 23.82], [6.425, 3.2, 16.187], [8.294, 2.377, 16.367], [0.66, 10.467, 17.833], [7.85, 4.326, 19.532], [3.139, 4.988, 13.97], [0.78, 4.899, 17.438], [5.311, 7.916, 14.901], [3.865, 5.974, 16.91], [0.267, 7.653, 18.16], [9.089, 1.945, 12.994], [1.347, 5.903, 14.701], [9.706, 1.011, 14.345], [7.152, 3.493, 12.533], [6.892, 4.731, 14.912], [3.266, 0.083, 18.197], [0.703, 6.663, 16.22], [4.564, 9.455, 15.496], [7.161, 7.891, 14.837], [4.195, 6.392, 14.862], [7.422, 4.495, 17.718], [10.398, 2.561, 11.759], [9.27, 5.946, 16.231], [7.67, 9.846, 18.757], [2.582, 3.573, 18.77]]}, "structure_after_r2SCAN": {"cell_angstrom": [10.5, 10.5, 29.0], "elements": "O O O O O O O O O Si O O Si Si O Si Si Si O O O O O O O Si O O O O O Si O O O O O O O O O O Si Si Si O Si O O O Si O O O Si Si O O Si Si Si O Si O Si Si O O Si O Si Si O Hf O O O O O O O Hf Hf O O O Hf Hf O Hf O O O Hf Hf O Hf O O O Hf O O O O O O Hf O O O O Hf O O Hf O Hf Hf O O O O Hf O Hf O O O O O Hf O Hf Hf O Hf Hf O Hf O Hf O O Sc O O Nb Sc O Nb Sc O Nb O O O O O Nb O O O O O O Sc O", "tags": "100100010010101110101101110110001101111000110010000000101110111110110000222121121221112121122211111112121211212221111122122112111222221221222122111111111111111111111111", "positions_angstrom": [[2.193, 2.69, 10.074], [7.977, 2.748, 6.805], [0.426, 9.484, 7.387], [2.776, 9.391, 12.498], [2.584, 2.646, 5.677], [4.185, 0.449, 6.138], [9.515, 9.741, 5.2], [1.643, 5.74, 9.824], [2.039, 4.202, 7.703], [7.746, 1.691, 8.0], [0.332, 9.985, 11.977], [6.371, 1.012, 7.543], [2.797, 1.346, 9.334], [0.568, 9.525, 5.76], [4.501, 3.768, 13.104], [5.456, 5.556, 9.507], [1.542, 5.85, 11.418], [9.56, 9.828, 8.175], [6.07, 10.026, 10.25], [1.297, 8.131, 5.263], [8.578, 6.141, 10.073], [4.412, 1.357, 9.255], [8.597, 4.931, 5.563], [8.76, 8.285, 11.753], [7.207, 1.933, 9.535], [1.523, 2.794, 11.549], [0.085, 3.268, 6.175], [8.148, 5.952, 12.664], [5.932, 7.161, 9.587], [8.351, 9.051, 7.419], [9.152, 0.88, 8.005], [5.559, 10.349, 6.796], [9.156, 3.753, 13.866], [0.09, 6.402, 11.765], [2.138, 6.81, 7.439], [2.203, 0.127, 10.223], [9.634, 9.509, 9.729], [5.474, 1.964, 11.428], [1.821, 4.339, 12.08], [9.245, 4.48, 8.147], [2.243, 1.184, 7.829], [7.773, 6.522, 7.514], [9.007, 6.704, 11.539], [3.658, 8.164, 11.918], [9.147, 3.828, 6.639], [1.614, 5.299, 5.38], [5.557, 3.491, 11.972], [8.038, 7.598, 5.177], [1.598, 0.23, 5.427], [6.657, 4.666, 8.774], [1.607, 3.85, 6.185], [4.051, 5.562, 8.697], [10.165, 6.702, 6.543], [6.602, 9.758, 5.656], [5.832, 1.158, 10.076], [1.216, 6.734, 6.104], [2.06, 1.52, 12.413], [5.0, 8.046, 12.768], [5.33, 8.717, 9.535], [2.69, 1.112, 6.26], [7.82, 4.634, 13.522], [2.782, 6.731, 12.026], [9.376, 9.715, 11.32], [3.933, 8.456, 10.338], [1.846, 10.502, 11.809], [8.066, 5.465, 8.695], [5.324, 4.747, 10.908], [8.479, 0.505, 11.764], [8.619, 6.443, 6.141], [5.19, 9.317, 8.028], [2.451, 5.576, 8.451], [8.099, 9.102, 5.807], [5.761, 4.094, 21.746], [4.291, 7.595, 23.133], [2.995, 2.348, 23.508], [6.842, 5.875, 19.897], [5.438, 9.344, 23.559], [5.54, 7.387, 16.703], [4.686, 5.699, 18.546], [8.29, 4.096, 21.556], [7.748, 7.872, 18.025], [6.877, 5.844, 22.037], [1.627, 2.347, 22.033], [1.01, 2.312, 19.949], [9.083, 1.065, 18.385], [6.021, 0.332, 17.932], [1.628, 9.346, 22.031], [2.454, 2.933, 16.698], [0.189, 2.344, 23.56], [4.764, 10.541, 19.462], [0.513, 2.639, 16.241], [2.996, 9.349, 23.506], [2.994, 5.85, 23.507], [4.291, 0.594, 23.136], [4.697, 3.629, 19.224], [4.414, 1.916, 19.944], [0.893, 4.331, 19.291], [2.564, 7.51, 16.659], [8.486, 9.894, 16.468], [4.937, 2.914, 17.347], [2.256, 9.04, 18.056], [3.041, 7.596, 21.549], [1.448, 9.328, 19.881], [5.436, 5.844, 23.559], [10.39, 8.257, 15.351], [8.245, 5.847, 23.512], [9.631, 3.556, 18.534], [4.806, 0.78, 16.26], [0.511, 4.097, 21.747], [6.411, 9.252, 19.903], [0.512, 7.597, 21.746], [0.189, 9.346, 23.559], [9.542, 7.596, 23.139], [3.116, 1.526, 15.595], [6.841, 2.993, 19.737], [5.843, 7.399, 18.806], [6.067, 1.698, 15.125], [9.751, 0.941, 16.461], [4.29, 4.093, 23.137], [8.291, 0.596, 21.554], [9.498, 5.69, 19.686], [8.247, 2.348, 23.514], [8.292, 7.595, 21.554], [9.558, 4.116, 16.593], [1.457, 6.093, 19.966], [6.878, 2.346, 22.039], [4.083, 8.525, 18.943], [9.382, 9.379, 19.76], [3.239, 4.418, 15.726], [3.041, 0.596, 21.55], [5.763, 0.596, 21.746], [9.544, 0.594, 23.137], [0.512, 0.596, 21.742], [1.626, 5.848, 22.033], [10.22, 7.531, 19.742], [5.438, 2.345, 23.563], [6.879, 9.346, 22.036], [10.631, 0.512, 19.514], [5.765, 7.595, 21.745], [9.541, 4.095, 23.14], [8.246, 9.348, 23.511], [8.51, 7.925, 16.132], [3.038, 4.096, 21.552], [0.188, 5.846, 23.561], [6.548, 3.282, 16.083], [8.435, 2.479, 16.187], [0.819, 10.6, 17.6], [8.002, 4.417, 19.315], [3.205, 5.04, 13.859], [0.883, 5.036, 17.24], [5.428, 7.967, 14.716], [3.966, 6.067, 16.727], [0.391, 7.785, 17.903], [9.074, 2.027, 12.86], [1.433, 5.972, 14.484], [9.784, 1.114, 14.165], [7.174, 3.504, 12.451], [6.888, 4.817, 14.777], [3.407, 0.232, 17.937], [0.818, 6.78, 15.997], [4.69, 9.541, 15.231], [7.276, 7.992, 14.603], [4.314, 6.434, 14.672], [7.573, 4.618, 17.501], [10.399, 2.613, 11.617], [9.379, 6.051, 15.995], [7.826, 9.946, 18.511], [2.728, 3.715, 18.571]]}, "run_times": ["melt and quench of 2 cells with the learned potential PET-MAD, 64 runs (168 atoms): 2,104 to 5,550 s each on 4 vCPUs (AMD EPYC, Intel Xeon).", "r²SCAN relaxation, 128 runs (168 atoms): 101 to 1,248 s each on 16 vCPUs (AMD EPYC, Intel Xeon).", "HSE06 single point, 4 runs (168 atoms): 422 to 907 s each on 16 vCPUs (AMD EPYC, Intel Xeon)."]}